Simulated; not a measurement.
{"material": "amorphous SiO₂/largely crystalline HfO₂ with an oxide layer of 75% Y and 25% Mg", "family": "dipole layers between amorphous silica and largely crystalline hafnia", "design": {"dopant": "Mg", "codopant": "Y", "share": 75}, "added_cations_1e14_per_cm2": {"Mg": 1.81, "Y": 5.44}, "method": "Learned potentials made this structure. NEP89 quenched the two films, and PET-MAD relaxed them, and then, with every mass set to 25 u, melted the middle of the stack at 5000 K, held it at 3200 K for 4.5 ps, cooled it to 1400 K in 9 ps and then to 100 K, and relaxed it. r²SCAN at 500 eV (PAW, Γ point, dipole correction) then relaxed it for up to 12 steps, towards 0.12 eV/Å. Atoms tagged 0 stayed where the potentials put them, and those tagged 2 moved as one body. The undoped stacks' and crystalline oxides' values were calculated beforehand in the DFT code, with the same PAW files. A threshold shift is the vacuum step of a blank, which is the same stack with a layer of HfO₂, less this stack's.", "check_against_measurements": "This method missed its check: for six elements, differences between mean shifts were 0.32 V off, where 0.25 was allowed and predicting no change gives 0.44. That supports a large change's direction, and not its size. The other quantities are unchecked. Measured with Y alone, in other stacks: −0.14 V for 0.1 nm of its oxide, and −0.22 V for 0.7 nm (Zheng et al., IEEE Transactions on Electron Devices, 2022).", "limits": "There is no silicon channel, gate metal or fixed charge, and the layer was put at the interface by hand. The potentials have no explicit long-range electrostatics. PET-MAD's energies favour large dipoles more than r²SCAN's do, so it probably exaggerates differences between layers. The slab's free faces can set its gap. The melt's height is fixed by an assumed volume for each oxide, which the added thickness mostly repeats.", "note": "This is one small glass. Its step scatters from glass to glass by 0.6 to 1.2 V, depending on the layer, so only the mean of many is a prediction. A state's shares are as the DFT code divides it among the atoms, and another division would give other shares.", "zero_of_the_shifts": "The blank only adds HfO₂ to HfO₂, which should shift nothing, yet its vacuum step lies 0.26 ± 0.05 V from that of the stack with no layer, for an unknown cause. So the zero of these shifts is unsure by about that much, and those from the blank were mostly more negative than the measured ones.", "threshold_shift_of_all_cells_V": {"mean": -0.417, "standard_error": 0.074, "cells": 127, "mean_from_the_stack_with_no_layer": -0.151}, "r2SCAN": {"vacuum_step_hafnia_less_silica_eV": -2.192, "slab_gap_eV": 4.205, "highest_filled_state_shares": {"O": 0.96, "Si": 0.03, "Hf": 0.0, "Mg": 0.0, "Y": 0.02}, "lowest_empty_state_shares": {"O": 0.43, "Si": 0.0, "Hf": 0.56, "Mg": 0.0, "Y": 0.01}, "threshold_shift_V": 0.532, "largest_force_left_eV_per_angstrom": 0.086, "dopants": {"Mg": {"effective_coordination_number": 4.31, "oxygen_bond_angstrom": 1.984, "share_of_its_oxygens_on_Si": 0.33, "share_of_its_oxygens_on_Hf": 0.78}, "Y": {"effective_coordination_number": 4.93, "oxygen_bond_angstrom": 2.238, "share_of_its_oxygens_on_Si": 0.58, "share_of_its_oxygens_on_Hf": 0.58}}, "Si_O_Si_bridges": 40, "oxygens_on_one_Si": 16, "O_O_bonds": 0}, "structure_from_the_learned_potentials": {"cell_angstrom": [10.5, 10.5, 29.0], "elements": "O O O O O O Si O O O O Si O Si O O O O O O Si Si O O O Si O O Si Si O O Si O O O Si Si O O O Si O Si O Si O O O O O Si Si Si O O Si Si O Si O Si O Si O O O Si O O O Si O Hf Hf O O Hf O Hf Hf O O Hf O O Hf O O O O O Hf Hf Hf O O O O O O Hf O Hf O O O Hf O Hf O Hf Hf Hf O O Hf O O O O O O Hf O O O O O O O O Hf O O O Hf Hf O O Hf Hf O O O O O O Mg O O Y Y O Y O O Y O O Mg Y Y", "tags": "0111001010010010101010111001010000101100101101000110011100100100110111011222112211222222211111112221222212221112211111212111122211211221212221111111111111111111111", "positions_angstrom": [[5.513, 0.102, 5.531], [9.865, 0.704, 9.932], [10.369, 6.008, 12.17], [5.206, 8.524, 12.9], [1.048, 9.253, 6.294], [4.401, 6.578, 8.419], [4.299, 3.586, 9.652], [0.268, 1.223, 5.49], [6.892, 1.821, 11.924], [9.171, 1.807, 7.476], [7.974, 6.078, 5.362], [7.555, 1.378, 13.348], [6.774, 4.021, 6.34], [9.333, 6.546, 8.103], [0.19, 0.235, 12.587], [2.059, 8.61, 8.608], [9.7, 8.906, 11.095], [5.366, 3.629, 8.422], [9.544, 6.534, 9.699], [2.837, 3.448, 8.981], [5.06, 7.725, 9.42], [8.251, 4.642, 6.14], [4.164, 4.769, 10.779], [5.203, 5.925, 12.822], [3.882, 3.627, 13.225], [6.03, 10.327, 8.545], [4.247, 4.987, 6.377], [6.207, 0.155, 10.104], [10.263, 1.562, 8.628], [2.316, 8.651, 10.161], [8.074, 7.434, 7.549], [4.642, 2.486, 6.122], [9.298, 1.867, 5.856], [9.106, 3.44, 5.418], [7.615, 10.218, 13.425], [2.879, 0.58, 6.03], [5.579, 1.178, 11.219], [1.02, 6.081, 13.368], [4.71, 0.629, 8.004], [7.489, 8.835, 5.435], [4.577, 0.558, 12.346], [4.408, 0.924, 6.414], [1.441, 7.488, 10.805], [3.902, 5.013, 12.384], [7.22, 0.104, 7.491], [7.474, 4.008, 16.573], [5.75, 8.758, 8.308], [9.016, 5.047, 7.529], [2.831, 7.26, 6.474], [1.713, 2.7, 11.32], [1.738, 10.068, 10.765], [1.318, 0.357, 6.41], [1.547, 7.996, 7.201], [1.504, 3.517, 9.943], [2.522, 5.818, 12.755], [1.216, 5.085, 10.114], [7.268, 7.373, 6.115], [4.265, 6.544, 6.797], [6.06, 7.245, 10.633], [5.257, 3.793, 6.809], [1.049, 0.831, 7.947], [6.012, 7.262, 12.295], [5.643, 7.14, 6.155], [7.098, 10.354, 5.879], [4.689, 2.271, 10.48], [3.905, 8.488, 10.305], [0.276, 7.023, 7.483], [0.058, 10.25, 11.042], [7.474, 7.335, 13.077], [0.214, 3.012, 9.126], [8.124, 0.929, 5.218], [0.345, 6.306, 10.647], [0.186, 9.84, 18.203], [0.432, 1.907, 23.352], [0.433, 7.162, 23.35], [5.686, 3.06, 23.773], [1.325, 1.618, 14.807], [5.349, 3.56, 18.559], [9.187, 8.312, 23.774], [9.184, 9.747, 22.246], [0.263, 0.696, 19.613], [9.181, 9.928, 20.198], [2.178, 8.31, 23.776], [7.432, 7.163, 23.355], [7.432, 0.658, 21.765], [3.932, 0.658, 21.763], [2.183, 4.496, 22.253], [5.683, 8.311, 23.782], [9.183, 5.869, 23.723], [7.371, 4.538, 18.174], [9.152, 7.25, 19.555], [2.156, 4.77, 20.072], [5.488, 10.037, 14.119], [2.088, 8.761, 18.34], [7.548, 0.589, 19.65], [0.578, 7.356, 17.775], [7.436, 3.384, 21.958], [3.933, 5.909, 21.768], [0.436, 5.9, 21.77], [7.625, 9.918, 18.042], [0.434, 3.375, 21.961], [3.932, 7.16, 23.354], [5.68, 0.62, 23.72], [2.182, 9.745, 22.245], [1.891, 9.334, 16.325], [0.433, 8.624, 21.952], [2.186, 5.867, 23.724], [5.684, 4.5, 22.249], [3.893, 4.936, 18.098], [4.094, 0.724, 19.673], [5.708, 4.702, 20.138], [5.682, 9.748, 22.251], [9.187, 4.498, 22.252], [7.419, 6.115, 19.587], [9.202, 8.231, 15.855], [0.474, 4.59, 18.112], [2.381, 0.792, 16.289], [5.672, 9.952, 20.073], [2.181, 3.057, 23.781], [3.725, 10.385, 17.901], [3.933, 3.383, 21.964], [3.734, 7.652, 18.058], [3.639, 2.621, 19.369], [3.842, 6.307, 19.638], [6.067, 3.179, 16.652], [9.182, 0.617, 23.718], [3.934, 8.631, 21.965], [0.432, 0.651, 21.767], [5.982, 1.786, 19.197], [9.109, 1.87, 19.374], [7.432, 5.91, 21.77], [1.278, 1.78, 18.149], [9.117, 8.505, 17.934], [9.183, 3.059, 23.778], [5.681, 5.869, 23.723], [7.381, 7.243, 17.683], [7.433, 1.914, 23.348], [0.414, 6.064, 19.57], [7.432, 8.632, 21.964], [2.182, 0.615, 23.717], [3.932, 1.91, 23.349], [2.229, 3.609, 18.252], [2.201, 10.183, 20.025], [9.192, 4.799, 20.13], [8.801, 2.28, 13.673], [2.049, 7.341, 19.905], [7.37, 5.077, 15.422], [3.841, 0.628, 14.887], [9.31, 3.596, 18.551], [3.216, 2.744, 16.637], [5.701, 7.191, 19.704], [4.676, 2.77, 14.978], [7.309, 7.203, 15.37], [0.77, 7.601, 13.92], [10.243, 3.129, 14.882], [8.862, 3.193, 16.621], [6.334, 1.487, 14.453], [5.636, 8.733, 17.974], [5.841, 8.838, 15.702], [0.648, 5.017, 14.512], [0.682, 7.863, 15.809], [9.345, 8.71, 13.126], [2.28, 1.203, 12.667]]}, "structure_after_r2SCAN": {"cell_angstrom": [10.5, 10.5, 29.0], "elements": "O O O O O O Si O O O O Si O Si O O O O O O Si Si O O O Si O O Si Si O O Si O O O Si Si O O O Si O Si O Si O O O O O Si Si Si O O Si Si O Si O Si O Si O O O Si O O O Si O Hf Hf O O Hf O Hf Hf O O Hf O O Hf O O O O O Hf Hf Hf O O O O O O Hf O Hf O O O Hf O Hf O Hf Hf Hf O O Hf O O O O O O Hf O O O O O O O O Hf O O O Hf Hf O O Hf Hf O O O O O O Mg O O Y Y O Y O O Y O O Mg Y Y", "tags": "0111001010010010101010111001010000101100101101000110011100100100110111011222112211222222211111112221222212221112211111212111122211211221212221111111111111111111111", "positions_angstrom": [[5.513, 0.102, 5.531], [9.876, 0.719, 9.942], [10.439, 5.998, 12.165], [5.26, 8.457, 12.91], [1.048, 9.253, 6.294], [4.401, 6.578, 8.419], [4.301, 3.576, 9.639], [0.268, 1.223, 5.49], [6.883, 1.832, 11.93], [9.171, 1.807, 7.476], [7.974, 6.078, 5.362], [7.577, 1.347, 13.326], [6.774, 4.021, 6.34], [9.333, 6.546, 8.103], [0.236, 0.22, 12.574], [2.059, 8.61, 8.608], [9.749, 8.91, 11.053], [5.366, 3.629, 8.422], [9.557, 6.533, 9.702], [2.837, 3.448, 8.981], [5.071, 7.719, 9.408], [8.251, 4.642, 6.14], [4.205, 4.779, 10.743], [5.293, 5.87, 12.798], [3.901, 3.604, 13.152], [6.03, 10.327, 8.545], [4.247, 4.987, 6.377], [6.232, 0.162, 10.098], [10.263, 1.562, 8.628], [2.341, 8.658, 10.152], [8.074, 7.434, 7.549], [4.642, 2.486, 6.122], [9.298, 1.867, 5.856], [9.106, 3.44, 5.418], [7.62, 10.186, 13.369], [2.879, 0.58, 6.03], [5.59, 1.18, 11.198], [1.117, 6.107, 13.333], [4.71, 0.629, 8.004], [7.489, 8.835, 5.435], [4.599, 0.522, 12.314], [4.408, 0.924, 6.414], [1.472, 7.496, 10.812], [3.964, 5.007, 12.342], [7.22, 0.104, 7.491], [7.565, 4.114, 16.476], [5.75, 8.758, 8.308], [9.016, 5.047, 7.529], [2.831, 7.26, 6.474], [1.69, 2.737, 11.314], [1.772, 10.085, 10.739], [1.318, 0.357, 6.41], [1.547, 7.996, 7.201], [1.498, 3.532, 9.922], [2.618, 5.856, 12.723], [1.245, 5.107, 10.076], [7.268, 7.373, 6.115], [4.265, 6.544, 6.797], [6.084, 7.223, 10.604], [5.257, 3.793, 6.809], [1.049, 0.831, 7.947], [6.076, 7.221, 12.26], [5.643, 7.14, 6.155], [7.098, 10.354, 5.879], [4.665, 2.259, 10.482], [3.928, 8.487, 10.305], [0.276, 7.023, 7.483], [0.098, 10.26, 11.023], [7.548, 7.316, 13.007], [0.212, 3.019, 9.112], [8.124, 0.929, 5.218], [0.373, 6.316, 10.63], [0.229, 9.946, 18.121], [0.472, 2.051, 23.255], [0.473, 7.306, 23.253], [5.725, 3.204, 23.676], [1.354, 1.698, 14.752], [5.399, 3.679, 18.431], [9.226, 8.456, 23.678], [9.223, 9.891, 22.149], [0.3, 0.804, 19.521], [9.216, 10.055, 20.109], [2.217, 8.454, 23.679], [7.472, 7.307, 23.258], [7.472, 0.802, 21.668], [3.972, 0.802, 21.666], [2.222, 4.64, 22.156], [5.723, 8.455, 23.685], [9.223, 6.013, 23.626], [7.437, 4.64, 18.074], [9.199, 7.367, 19.468], [2.199, 4.876, 19.975], [5.489, 10.031, 14.063], [2.144, 8.866, 18.27], [7.591, 0.71, 19.544], [0.619, 7.452, 17.706], [7.476, 3.528, 21.861], [3.972, 6.053, 21.671], [0.476, 6.045, 21.673], [7.679, 10.02, 17.957], [0.474, 3.519, 21.864], [3.972, 7.304, 23.257], [5.72, 0.764, 23.623], [2.221, 9.889, 22.148], [1.924, 9.409, 16.256], [0.472, 8.769, 21.855], [2.225, 6.012, 23.627], [5.724, 4.644, 22.152], [3.933, 5.047, 17.985], [4.143, 0.853, 19.573], [5.75, 4.807, 20.025], [5.722, 9.892, 22.154], [9.226, 4.642, 22.155], [7.472, 6.229, 19.48], [9.259, 8.316, 15.771], [0.527, 4.698, 18.016], [2.404, 0.867, 16.22], [5.718, 10.087, 19.987], [2.22, 3.201, 23.684], [3.754, 10.47, 17.834], [3.973, 3.527, 21.867], [3.779, 7.749, 17.978], [3.702, 2.75, 19.288], [3.893, 6.407, 19.538], [6.103, 3.384, 16.495], [9.221, 0.761, 23.622], [3.973, 8.775, 21.868], [0.472, 0.795, 21.67], [6.019, 1.874, 18.996], [9.154, 1.986, 19.293], [7.471, 6.054, 21.674], [1.326, 1.89, 18.083], [9.166, 8.606, 17.832], [9.223, 3.203, 23.681], [5.721, 6.013, 23.626], [7.429, 7.341, 17.606], [7.473, 2.058, 23.251], [0.46, 6.177, 19.468], [7.472, 8.776, 21.867], [2.221, 0.759, 23.62], [3.971, 2.054, 23.252], [2.286, 3.712, 18.149], [2.243, 10.299, 19.946], [9.236, 4.916, 20.034], [8.836, 2.227, 13.648], [2.097, 7.45, 19.828], [7.616, 5.194, 15.331], [3.849, 0.654, 14.83], [9.365, 3.702, 18.463], [3.298, 2.796, 16.575], [5.749, 7.301, 19.619], [4.721, 2.776, 14.891], [7.349, 7.296, 15.299], [0.856, 7.628, 13.868], [10.266, 3.195, 14.79], [8.907, 3.226, 16.556], [6.371, 1.45, 14.451], [5.684, 8.84, 17.903], [5.863, 8.895, 15.672], [0.78, 5.051, 14.497], [0.747, 7.916, 15.743], [9.393, 8.695, 13.07], [2.312, 1.24, 12.622]]}, "run_times": ["melt and quench of 2 cells with the learned potential PET-MAD, 64 runs (163 atoms): 2,088 to 6,359 s each on 4 vCPUs (AMD EPYC, Intel Xeon).", "r²SCAN relaxation, 127 runs (163 atoms): 118 to 863 s each on 16 vCPUs (AMD EPYC, Intel Xeon).", "HSE06 single point, 4 runs (163 atoms): 732 to 803 s each on 16 vCPUs (AMD EPYC, Intel Xeon)."]}